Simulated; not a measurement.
{"formula": "Zr2BrCl5", "space_group": "Amm2", "property": "band gap", "method": {"name": "HSE06, without phonons or spin–orbit coupling, but for the values that name the coupling", "program": "dft", "known_error": "In our tests on 150 semiconductors to which it gave 1 to 4 eV, HSE06 missed the measured gap by 0.3 eV on average, and was up to about 1 eV too narrow in ionic ones."}, "notes": ["Coordinates of k are in the reciprocal axes of the conventional cell."], "values": {"band_gap_eV": 1.1, "gap_type": "indirect", "valence_top_at": "zone-boundary point k = (0.5, 0.5, 0.5)", "conduction_bottom_at": "zone-boundary point k = (0, 0.5, 0.5)", "least_direct_gap_eV": 1.18, "least_direct_gap_at": "zone-boundary point k = (0.5, 0, 0)", "band_gap_with_spin_orbit_eV": 1.1}, "structure": {"cell": {"a": 6.1, "b": 10.992, "c": 6.489}, "sites": [["Zr", "4c", 0.2622, 0, 0], ["Br", "2a", 0, 0, 0.3365], ["Cl", "2b", 0.5, 0, 0.6799], ["Cl", "4d", 0, 0.1583, 0.8453], ["Cl", "4e", 0.5, 0.1642, 0.1555]], "relaxed_in": "r²SCAN+rVV10", "starting_structure": "a calculated one from the Open Quantum Materials Database"}, "ground_state": {"method": "r²SCAN+rVV10", "program": "dft", "energy_above_hull_meV_per_atom": 13, "band_gap_eV": 0.46, "magnetic_order": "none"}, "notes_on_the_results": {"notes": ["Spin–orbit coupling doesn't change the gap in r²SCAN on this structure, and so is taken not to change HSE06's."]}, "run_times": {"this_property": ["HSE06 single point with band energies (8 atoms, 105 k-points, bands at 6 k-points): 16 s on 16 vCPUs (AMD EPYC).", "r²SCAN single point, 2 runs (8 atoms): 5 s (48 k-points) and 9 s (180 k-points) on 4 vCPUs (AMD EPYC).", "r²SCAN single point with band energies, 2 runs (8 atoms, 5×5×5 k-mesh): 9 s (bands at 24 k-points) and 17 s (bands at 109 k-points) on 4 vCPUs (AMD EPYC).", "r²SCAN+SOC single point with band energies (8 atoms, 72 k-points, with a search for the band edges over many further k-points): 30 s on 16 vCPUs (Intel Xeon).", "Together these used 15 vCPU-minutes.", "Of these, the runs added for a study of the band edges with spin–orbit coupling (methods run: r²SCAN, r²SCAN+SOC) used 11 vCPU-minutes.", "A calculation may also rest on runs that weren't added for it."]}}